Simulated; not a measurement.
{"step": "H2O* + O* → 2 OH*", "face": "Ni(111)", "about": "Part of a network of reactions for the thermal atomic layer deposition of Ni on itself. The slab was cut from the crystal at rev-vdW-DF2's lattice (a = 3.497 Å), and is 6.1 Å thick, with its lowest 50% of atoms held. It's a magnet in rev-vdW-DF2, with up to 0.7 μB on an atom, and the learned potentials that proposed its structures take no spin. In rev-vdW-DF2's tests of this slab with Cl, CO and an adatom, a finer k-mesh than the energies' moved an energy of adsorption by up to 0.01 eV (0.8%), a wider cell (where the site was the same) by 0.007 eV (0.4%), and more held layers by 0.01 eV (0.6%), where the percentages are of those energies' mean size. r²SCAN+rVV10 makes the clean slab a stronger magnet than rev-vdW-DF2 does (0.81 μB an atom against 0.65), and can stand apart on it: counted from CH₄ and H₂, it puts a C atom 0.48 eV higher, against at most 0.13 on the pure metals without spin.", "method": "Plane-wave PAW DFT in our DFT code. rev-vdW-DF2 made the structures and vibrations, from starts that learned potentials proposed, and r²SCAN+rVV10, optB88-vdW and RPBE are single points on those structures. optB88-vdW is close kin to rev-vdW-DF2, so their agreement shows little, and RPBE has no dispersion, so it binds large fragments too weakly. A star marks what is adsorbed. Each fragment is alone in its cell on a clean face, where a film that grows is crowded and rough. Energies are electronic, with no zero-point energy unless they say so. The slab is Ni64, with its lowest 32 atoms held, in a cell of 0.85 nm² by 22.5 Å, with a dipole correction. Its k-mesh is 2×2 shifted for structures and 3×3 shifted for energies, which are extrapolated from a Gaussian smearing of 0.2 eV. Each energy had a search for lower electronic states. rev-vdW-DF2's also tested for a magnet, and the other methods have spin only where it found one. Wavenumbers are with the slab held still, so by the reduced mass the stretch of a bond to one of its atoms is too low, by up to about half where that atom is much the lighter. Reactants and products are each at their lowest found, and apart, from runs that aren't among those timed here. Atoms count as bonded within 1.22 times the sum of their covalent radii plus 0.1 Å, and hollows of different stacking aren't told apart.", "search": "The learned potential PET-MAD began 18 scans and 40 guesses with the bonds half made, and refined the lowest, which it also tried at 24 other places. Another learned potential climbed from 32 copies of the lowest tops. DFT tried 2 of the lowest paths, and a lower one may exist. Moves between sites and conformers are taken to be faster than the step. One calculator jumped between all these structures, which is the likely cause of any warning on its trajectory's energy.", "known_errors": ["Against 15 barriers of small molecules on Ru, Rh, Ir and NiAl, derived from measurements (three are those of functionals that match molecular beams, one of them RPBE), the mean absolute error was 0.41 eV (46% of the mean size) in rev-vdW-DF2, 0.50 (55%) in r²SCAN+rVV10, 0.35 (39%) in optB88-vdW and 0.16 (18%) in RPBE. On average rev-vdW-DF2 put the 7 from the gas 0.56 eV (77%) too low, the 5 splittings on the surface 0.29 eV (31%) too low and the 3 recombinations 0.28 eV (22%) too high. In rev-vdW-DF2, 29 differences between them of over 0.2 eV (0.87 on average) were 58% off, and 86% had the right sign. So rev-vdW-DF2 missed our pass mark (0.2 eV and 25%, with differences under 50% off and 85% right in sign). RPBE met it. Trends between faces are barely tested. No measured case had a halogen, a precursor or a large ligand, or was on Mo or a silicide.", "A random 162 steps were searched again on PET-MAD alone, about three times as hard and from another seed. In rev-vdW-DF2 its top was over 0.1 eV lower (about 14% of a typical barrier) in 24, and that much higher in 11. Only 10 of the lower ones were converged saddles that lead to the products, and those were at most 0.5 eV lower.", "As a test of the program alone, VASP made r²SCAN+rVV10 single points on the same structures for 1099 steps of smaller fragments without spin. Its barriers differed from our DFT code's by a mean 0.004 eV (0.6% of their mean size), and by at most 0.03."], "outcome": "The top is a saddle that was converged on DFT's forces, with a negative curvature along its mode. DFT relaxations from its two sides gave the structures before and after it. Those could stop at 0.05 eV/Å, so either may be a shelf and no true minimum.", "top_above_the_reactants_eV": {"rev-vdW-DF2": 0.35, "r²SCAN+rVV10": 0.13, "optB88-vdW": 0.33, "RPBE": 0.45, "range": "0.32 eV, 102% of their mean size (0.22 eV without RPBE)"}, "reaction_energy_eV": {"rev-vdW-DF2": -0.25, "r²SCAN+rVV10": -0.7, "optB88-vdW": -0.26, "RPBE": 0.01, "range": "0.71 eV, 233% of their mean size (0.45 eV without RPBE)", "signs": "too near zero to tell"}, "rates": {"about": "By transition-state theory, at kT/h over the highest in free energy of the top and the two sides, with no tunnelling, diffusion or count of equivalent paths. Where two fragments meet, a constant is per site, and is to be multiplied by both coverages. The adsorbate's atoms vibrate harmonically on a rigid slab, with imaginary modes and those under 50 cm⁻¹ raised to that, which understates the entropy of what is loosely bound.", "°C": [200, 300, 400], "forward": {"rev-vdW-DF2_zero_point_change_to_the_top_eV": -0.05, "rev-vdW-DF2_prefactor_over_the_top_at_300_°C_per_s": "6.2e+11", "log10_rate_constant_per_s": {"rev-vdW-DF2": [8.7, 9.2, 9.6], "r²SCAN+rVV10": [11.0, 11.1, 11.2], "optB88-vdW": [8.9, 9.4, 9.8], "RPBE": [7.6, 8.3, 8.8], "range": [3.4, 2.8, 2.4], "range_without_RPBE": [2.3, 1.9, 1.6]}}, "backward": {"rev-vdW-DF2_zero_point_change_to_the_top_eV": -0.04, "rev-vdW-DF2_prefactor_over_the_top_at_300_°C_per_s": "1.5e+13", "log10_rate_constant_per_s": {"rev-vdW-DF2": [7.3, 8.3, 9.1], "r²SCAN+rVV10": [4.7, 6.2, 7.3], "optB88-vdW": [7.4, 8.4, 9.1], "RPBE": [8.9, 9.6, 10.2], "range": [4.2, 3.4, 2.9], "range_without_RPBE": [2.7, 2.2, 1.8]}}}, "in_rev-vdW-DF2": {"apart": {"H2O*": "O to 1 Ni", "O*": "O to 3 Ni", "OH*": "O to 3 Ni"}, "along_the_path": {"before": {"eV_against_the_top_on_the_structures_mesh": -0.54, "parting_O1–H2_Å": 0.99, "forming_H2–O4_Å": 1.96, "bonded": "O to 1 Ni; O to 3 Ni"}, "top": {"eV_against_the_top_on_the_structures_mesh": 0.0, "parting_O1–H2_Å": 1.65, "forming_H2–O4_Å": 1.02, "bonded": "O to 1 Ni; O to 3 Ni"}, "after": {"eV_against_the_top_on_the_structures_mesh": -0.37, "parting_O1–H2_Å": 3.0, "forming_H2–O4_Å": 0.97, "bonded": "O to 2 Ni; O to 3 Ni"}}, "at_the_top": {"bonds_to_the_slab_Å": {"O1–Ni(s)": [1.87], "O4–Ni(s)": [1.93, 1.94, 2.02]}, "own_bonds_Å": {"O1–H3": 0.97, "H2–O4": 1.02}, "bader_charge_e": -1.01, "bader_charges_e": {"O1": -1.08, "H2": 0.63, "H3": 0.54, "O4": -1.09}, "work_function_eV": {"clean": 5.33, "with_it": 5.11}, "d_band_centre_of_the_bonded_atoms_when_clean_eV": -1.46, "moment_of_the_cell_μB": {"clean": 41.45, "with_it": 41.87}, "largest_move_of_a_slab_atom_Å": 0.15, "wavenumbers_cm-1": "25i 106 148 287 302 417 449 691 826 897 2762 3668", "structure_Å": "O1 0.00 0.00 1.95; H2 0.20 -1.63 1.96; H3 0.27 0.72 2.55; O4 0.25 -2.43 1.33; Ni(s) 0.25 0.35 0.14; Ni(s) 0.25 -4.03 0.09; Ni(s) -1.04 -1.86 0.00; Ni(s) 1.55 -1.85 0.02"}}, "notes_on_the_results": {"doubts": ["The minimum just before the top, with the reactants side by side, lies 0.19 eV below them apart, so the barrier from there is that much higher."]}, "run_times": ["a search for a fragment's poses with the learned potential PET-MAD (67 atoms): 143 s on 16 vCPUs (Intel Xeon).", "a search for a step's saddles with the learned potential PET-MAD (68 atoms): 1,233 s on 16 vCPUs (AMD EPYC).", "rev-vdW-DF2 search for a saddle and its ends in our DFT code, with the learned potential PET-MAD choosing the steps (68 atoms): 1,735 s on 16 vCPUs (AMD EPYC).", "rev-vdW-DF2 relaxation of a slab in our DFT code (64 atoms): 78 s on 16 vCPUs (AMD EPYC).", "rev-vdW-DF2 single point on a slab in our DFT code, with a search for lower electronic states, 3 runs (64 to 68 atoms): 145 to 398 s each on 16 vCPUs (AMD EPYC, Intel Xeon).", "r²SCAN+rVV10 single point on a slab in our DFT code, with a search for lower electronic states, 2 runs (64 to 68 atoms): 404 to 550 s each on 16 vCPUs (AMD EPYC, Intel Xeon).", "optB88-vdW single point on a slab in our DFT code, with a search for lower electronic states, 2 runs (64 to 68 atoms): 140 to 158 s each on 16 vCPUs (AMD EPYC).", "RPBE single point on a slab in our DFT code, with a search for lower electronic states, 2 runs (64 to 68 atoms): 229 to 316 s each on 16 vCPUs (Intel Xeon).", "searches for saddles and their ends with a learned potential, and not DFT (68 atoms): 25 s on one shared H100.", "rev-vdW-DF2 force constants of an adsorbate by finite differences in our DFT code (68 atoms): 541 s on 16 vCPUs (Intel Xeon)."]}